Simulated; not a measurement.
{"series": "Knocking Si off bare C54-TiSi₂(001), from atom 80", "what_changes": "the kick's angle from the normal, at one azimuth", "about": "These values are gathered from the members' own records, and the series may have further members that aren't given here. A pair of members is compared in the methods that have both. The methods disagree on it if two put it in opposite orders, each by more than any stated margin, and it's otherwise too close to tell if one is within that margin. Signs are counted likewise. A percentage is null where the mean size is within the margin. Agreement between methods doesn't show that they're right.", "quantities": [{"quantity": "the least kick that takes it off, in eV", "methods_and_checks": ["Molecular dynamics in r²SCAN in VASP, on few k-points, with each threshold found to within 3%. Where surfaces are compared, each has one site, chosen for its few bonds to the host, and beside a foreign atom if any is. It needn't be the easiest site. A group's atoms all get the same velocity, and the threshold for a recoil of just one of them could be quite different. A sample was searched again in other functionals. Three thresholds in r²SCAN were checked against electron-beam damage. A threshold's largest part is the energy to free an atom, which was checked by 24 elements' cohesive energies, without zero-point or spin–orbit terms. In r²SCAN those are a mean of 0.36 eV (6%) off, and the differences between elements 0.51 eV (25%), of which 94% have the right sign. The three thresholds meet the marks that were set beforehand, and those differences miss theirs, of 20%. Neither check has a surface of this sort, so it's unchecked."], "members": [{"member": "0°", "r²SCAN": 5.79}, {"member": "25°", "note": "After a weaker kick it comes back while moving fast sideways, and might then bounce off.", "r²SCAN": 7.74}, {"member": "50°", "note": "It probably has to squeeze past another atom. After a weaker kick it comes back while moving fast sideways, and might then bounce off. Its own record lists doubts.", "r²SCAN": 8.66}]}, {"quantity": "the frozen removal energy, in eV", "methods_and_checks": ["In VASP, on few k-points. The energy to take the kicked atoms far away with every atom frozen, theirs and the slab's, as single points on the r²SCAN structure. The slab and the free atoms are each neutral, and each the lowest that a few starting spins led to. The other methods start from r²SCAN's electronic states, and only rVV10 has long-range dispersion. Nothing relaxes, so it's more than a desorption energy. It can't be measured."], "members": [{"member": "0°", "r²SCAN": 5.42, "r²SCAN+rVV10": 5.64, "PBEsol": 6.12, "RPBE": 4.98}, {"member": "25°", "r²SCAN": 5.42, "r²SCAN+rVV10": 5.64, "PBEsol": 6.12, "RPBE": 4.98}, {"member": "50°", "note": "Its own record lists doubts.", "r²SCAN": 5.42, "r²SCAN+rVV10": 5.64, "PBEsol": 6.12, "RPBE": 4.98}], "agreement": {"margin": 0.1, "all methods": {"on_each_member's_sign": {"agree": 3, "disagree": 0}, "on_each_pair's_order": {"agree": 0, "disagree": 0, "too_close_to_tell": 3}}, "r²SCAN+rVV10 against r²SCAN": {"on_each_member's_sign": {"agree": 3, "disagree": 0}, "on_each_pair's_order": {"agree": 0, "disagree": 0, "too_close_to_tell": 3}, "mean_difference": 0.22, "mean_absolute_difference_as_percent_of_the_mean_size": 4.1, "mean_absolute_difference_in_changes_between_members_as_percent_of_their_mean_size": null}, "PBEsol against r²SCAN": {"on_each_member's_sign": {"agree": 3, "disagree": 0}, "on_each_pair's_order": {"agree": 0, "disagree": 0, "too_close_to_tell": 3}, "mean_difference": 0.7, "mean_absolute_difference_as_percent_of_the_mean_size": 12.9, "mean_absolute_difference_in_changes_between_members_as_percent_of_their_mean_size": null}, "RPBE against r²SCAN": {"on_each_member's_sign": {"agree": 3, "disagree": 0}, "on_each_pair's_order": {"agree": 0, "disagree": 0, "too_close_to_tell": 3}, "mean_difference": -0.44, "mean_absolute_difference_as_percent_of_the_mean_size": 8.1, "mean_absolute_difference_in_changes_between_members_as_percent_of_their_mean_size": null}}}]}